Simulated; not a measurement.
{"formula": "Na2S", "space_group": "Fm-3m", "property": "the thermal expansion, the Grüneisen parameter, and the volume and bulk modulus when warm", "method": {"name": "quasi-harmonic phonons, starting from the crystal as relaxed in r²SCAN", "program": "The DFT code; the learned potential PET-OMAD; the learned potential PET-MAD; the learned potential PET-OMat", "settings": {"functional": "r2SCAN", "axes": false}, "run_in": "r²SCAN", "by_quantity": ["bulk modulus: r²SCAN, Reuss's bound at 300 K", "Grüneisen parameter, linear thermal expansion: r²SCAN, quasi-harmonic to first order, at 300 K", "heat capacity: r²SCAN, quasi-harmonic to first order, at constant pressure, with the electrons' part, if any, at 300 K"], "in_general": "Phonons at a few wavevectors are calculated with the crystal pulled and pushed, after relaxing it in the chosen functional. Grüneisen's relation gives the expansion, at the volume of 0 K. Further anharmonicity and magnetic disorder are left out. For 50 simple crystals at 300 K, PBEsol and r²SCAN were typically 5–10% off measurement, and one time in ten a quarter off (Adachi, 2009; Corruccini and Gniewek, 1961; others). The DFT code gives the forces and stresses. Our own scripts take the compliance and the phonons by finite differences, and sum over the modes. Learned potentials, on structures that they relaxed, usually guide the choice of wavevectors and swelling.", "caveats": ["Learned potentials only chose its wavevectors and screened its stability.", "Here the full approximation takes each frequency as a straight line in the strain. In our test on seven cubic crystals, a fifth to a third of its rise over the first-order value came from that simplification.", "This first-order formula was chosen here over the full quasi-harmonic one because it matched measured expansions better, and this crystal may have been among those compared."]}, "caution": "Some of these results are doubtful; see the notes after them.", "values": {"mean_linear_thermal_expansion_at_300_K_by_r²SCAN_in_10⁻⁶/K": 25.4, "mean_linear_thermal_expansion_from_300_to_1000_K_by_r²SCAN_in_10⁻⁶/K": null, "mean_Grüneisen_parameter_at_300_K_by_r²SCAN": 1.34, "thermal_pressure_coefficient_at_300_K_by_r²SCAN_in_MPa/K": 2.25, "Reuss_bulk_modulus_at_300_K_by_r²SCAN_in_GPa": "27.9 (and 30.7 at 0 K without vibrations)", "heat_capacity_at_constant_pressure_at_300_K_by_r²SCAN_in_J/(K·mol_of_atoms)": 24.2, "volume_at_300_K_with_vibrations_by_r²SCAN_in_Å³_per_atom": "23.6 (and 23.00 without them)", "mean_linear_thermal_expansion_at_300_K_in_the_full_quasi-harmonic_approximation_by_r²SCAN_in_10⁻⁶/K": 28.6, "share_of_the_positive_part_of_the_expansion_at_300_K_that_modes_with_a_negative_Grüneisen_parameter_cancel_by_r²SCAN_in_%": 0}, "structure": {"cell": {"a": 6.511}, "sites": [["Na", "8c", 0.25, 0.25, 0.25], ["S", "4a", 0, 0, 0]], "relaxed_in": "r²SCAN", "starting_structure": "a measured one from the Crystallography Open Database"}, "notes_on_the_results": {"notes": ["Thermal expansion, quasi-harmonic to first order, in the DFT code with r²SCAN. The phonons are frozen waves at 5 special wavevectors, in supercells of up to 12 atoms, with the crystal pulled and pushed by up to 0.8%. The wavevectors were chosen by the learned potentials PET-OMAD and PET-MAD, which give 26.1 and 26.7 × 10⁻⁶/K for the mean coefficient, on structures that the potentials relaxed and DFT didn't. In our tests such a set typically missed a denser one's mean coefficient by 1%, and one time in ten by 4%.", "At 300 K the mean linear coefficient is 25.4 × 10⁻⁶/K. The mean coefficient is 16.0 at 100 K, 23.4 at 200 K, 26.1 at 400 K, 26.4 at 500 K and 26.7 at 700 K. By 1000 K its mean length has changed by over 1.7%, beyond which this first-order theory isn't trusted. At face value, and if the crystal stays solid, it gives 26.9 at 1000 K, 27.0 at 1300 K and an average of 26.5 from 300 to 1000 K, which isn't counted as a result. The modes and the stiffness are kept as at 0 K, so a real crystal's coefficient usually rises further when hot.", "At 300 K the coefficient is the mean Grüneisen parameter, 1.34, times the heat capacity, 1.68 J/(K cm³), over three times the bulk modulus, 29.6 GPa by Reuss's bound, all at the volume that zero-point motion gives at 0 K. The first two multiply to the thermal pressure coefficient, by which the pressure rises at fixed volume: 2.25 MPa/K. The full quasi-harmonic approximation, which lets the crystal soften as it swells, gives 28.6 × 10⁻⁶/K, and in insulators tends to overshoot. Here the full approximation takes each frequency as a straight line in the strain. In our test on seven cubic crystals, a fifth to a third of its rise over the first-order value came from that simplification.", "The lowest third of the modes, at 115 cm⁻¹ on average and with 76% of their kinetic energy on Na, have a Grüneisen parameter of 1.16, and add 7.6 × 10⁻⁶/K to the mean coefficient. For the middle third (177 cm⁻¹, 73% on Na) those are 1.17 and 7.4, and for the highest (227 cm⁻¹, 50% on Na) 1.72 and 10.4. In our test, a finer set of wavevectors typically moved such a parameter by under 0.1, but by up to 0.4, and a frequency by up to 6%. No mode at these wavevectors has a negative Grüneisen parameter.", "Zero-point motion changes the static crystal's volume by +1.04%, and warming to 300 K by a further +1.55%, which makes 23.60 Å³ per atom. That takes the bulk modulus from the static crystal's 30.7 GPa to 27.9. The heat capacity at 300 K is 23.5 J/(K·mol of atoms) at constant volume, and 24.2 at constant pressure.", "The calculated modes' frequencies follow, in cm⁻¹ at the volume of 0 K, with each one's Grüneisen parameter under an even pressure in brackets. At q = (1/4, 1/4, 1/4), which stands for 12.5% of the zone: 2 × 67 (0.16), 116 (1.47), 2 × 181 (1.34), 184 (1.24), 2 × 210 (2.04), 273 (1.10). At q = (1/2, 0, 0), which stands for 12.5% of the zone: 2 × 76 (1.14), 133 (1.05), 158 (1.60), 2 × 181 (1.08), 2 × 214 (2.07), 281 (1.06). At q = (3/4, 1/4, 1/4), which stands for 37.5% of the zone: 114 (0.94), 120 (1.11), 134 (1.91), 161 (1.03), 182 (1.13), 189 (0.96), 216 (2.00), 217 (2.11), 247 (1.12). At q = (1/2, 1/2, 0), which stands for 25.0% of the zone: 100 (1.53), 109 (0.04), 158 (1.16), 159 (1.60), 167 (1.36), 197 (1.06), 208 (1.97), 213 (2.08), 252 (1.19). At W, which stands for 12.5% of the zone: 118 (2.34), 121 (2.22), 2 × 155 (0.77), 171 (0.35), 2 × 211 (1.78), 226 (1.97), 227 (1.02). Here q is in the reciprocal axes of the conventional cell.", "In DFT the crystal is stable at the wavevectors that were calculated, near the volume that zero-point motion gives it, and hasn't been tested elsewhere. It is stable throughout the zone in the learned potentials PET-OMAD, PET-MAD and PET-OMat, on structures that the potentials relaxed and DFT didn't. Left out are defects, melting and other changes of phase, and any anharmonicity beyond the modes' shift with strain."], "on_the_method": {"caveats": ["The wavevectors were chosen by the learned potentials PET-OMAD and PET-MAD, which give 26.1 and 26.7 × 10⁻⁶/K for the mean coefficient, on structures that the potentials relaxed and DFT didn't. In our tests such a set typically missed a denser one's mean coefficient by 1%, and one time in ten by 4%.", "For the middle third (177 cm⁻¹, 73% on Na) those are 1.17 and 7.4, and for the highest (227 cm⁻¹, 50% on Na) 1.72 and 10.4. In our test, a finer set of wavevectors typically moved such a parameter by under 0.1, but by up to 0.4, and a frequency by up to 6%."]}}, "run_times": {"this_calculation": ["The learned potential PET-OMAD, relaxation, and quasi-harmonic phonons in supercells (3-atom unit cell): 33 s on 4 vCPUs (AMD EPYC).", "The learned potential PET-MAD, relaxation, and quasi-harmonic phonons in supercells (3-atom unit cell): 36 s on 4 vCPUs (AMD EPYC).", "The learned potential PET-OMat, relaxation, and quasi-harmonic phonons in supercells (3-atom unit cell): 33 s on 4 vCPUs (AMD EPYC).", "r²SCAN single point, 24 runs: from 1 s (3 atoms, 7×7×7 k-mesh) to 30 s (12 atoms, 60 k-points) on 4 vCPUs, summing to 6.5 min.", "Together these used 33 vCPU-minutes."]}}